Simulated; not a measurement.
{"material": "amorphous SiO₂/largely crystalline HfO₂ with an oxide layer of 75% Ta and 25% Dy", "family": "dipole layers between amorphous silica and largely crystalline hafnia", "design": {"dopant": "Dy", "codopant": "Ta", "share": 75}, "added_cations_1e14_per_cm2": {"Dy": 1.81, "Ta": 5.44}, "method": "Learned potentials made this structure. NEP89 quenched the two films, and PET-MAD relaxed them, and then, with every mass set to 25 u, melted the middle of the stack at 5000 K, held it at 3200 K for 4.5 ps, cooled it to 1400 K in 9 ps and then to 100 K, and relaxed it. r²SCAN in our DFT code at 500 eV (PAW, Γ point, dipole correction) then relaxed it for up to 12 steps, towards 0.12 eV/Å. Atoms tagged 0 stayed where the potentials put them, and those tagged 2 moved as one body. The undoped stacks' and crystalline oxides' values were calculated beforehand in our DFT code, with the same PAW files. A threshold shift is the vacuum step of a blank, which is the same stack with a layer of HfO₂, less this stack's. The learned potential is poor for open 4f shells, so it melted Y in place of Dy, and only the DFT relaxation tells the two apart. There Dy is trivalent, with its 4f electrons held in the core, so their levels are left out of the gap.", "check_against_measurements": "This method missed its check: for six elements, differences between mean shifts were 0.32 V off, where 0.25 was allowed and predicting no change gives 0.44. That supports a large change's direction, and not its size. The other quantities are unchecked. Measured with Dy alone, in other stacks: about −0.25 V from a 1 nm cap, of which an unknown share reached the interface (Van Elshocht et al., Journal of Vacuum Science and Technology B 27, 209, 2009).", "limits": "There is no silicon channel, gate metal or fixed charge, and the layer was put at the interface by hand. The potentials have no explicit long-range electrostatics. PET-MAD's energies favour large dipoles more than r²SCAN's do, so it probably exaggerates differences between layers. The slab's free faces can set its gap. The melt's height is fixed by an assumed volume for each oxide, which the added thickness mostly repeats.", "note": "This is one small glass. Its step scatters from glass to glass by 0.6 to 1.2 V, depending on the layer, so only the mean of many is a prediction. A state's shares are as our DFT code divides it among the atoms, and another division would give other shares.", "caution": "Some of these results are doubtful; see the notes after them.", "zero_of_the_shifts": "The blank only adds HfO₂ to HfO₂, which should shift nothing, yet its vacuum step lies 0.26 ± 0.05 V from that of the stack with no layer, for an unknown cause. So the zero of these shifts is unsure by about that much, and those from the blank were mostly more negative than the measured ones. This layer's mean shift is negative from the blank and positive from the stack with no layer, so the calculation doesn't show which way it moves a threshold.", "threshold_shift_of_all_cells_V": {"mean": -0.129, "standard_error": 0.079, "cells": 127, "mean_from_the_stack_with_no_layer": 0.136}, "r2SCAN": {"vacuum_step_hafnia_less_silica_eV": -1.498, "slab_gap_eV": 3.438, "highest_filled_state_shares": {"Si": 0.0, "O": 0.95, "Hf": 0.05, "Ta": 0.0, "Dy": 0.0}, "lowest_empty_state_shares": {"Si": 0.0, "O": 0.37, "Hf": 0.07, "Ta": 0.54, "Dy": 0.01}, "threshold_shift_V": -0.904, "largest_force_left_eV_per_angstrom": 0.091, "dopants": {"Dy": {"effective_coordination_number": 6.28, "oxygen_bond_angstrom": 2.342, "share_of_its_oxygens_on_Si": 0.09, "share_of_its_oxygens_on_Hf": 0.36}, "Ta": {"effective_coordination_number": 4.94, "oxygen_bond_angstrom": 1.941, "share_of_its_oxygens_on_Si": 0.21, "share_of_its_oxygens_on_Hf": 0.5}}, "Si_O_Si_bridges": 45, "oxygens_on_one_Si": 6, "O_O_bonds": 0}, "structure_from_the_learned_potentials": {"cell_angstrom": [10.5, 10.5, 30.0], "elements": "Si O O O O O Si Si Si O O Si O O O O Si O Si O O Si Si O O O Si O O Si O O Si Si O Si O Si O O Si Si Si O O O O O Si O O O O O O O O O Si O O O Si O Si O Si O O O Si O Hf Hf Hf O O O O O O O O O O O O Hf Hf Hf O O Hf Hf Hf O Hf Hf O Hf Hf O O O O O Hf O O O Hf Hf O Hf O O O Hf O Hf O O O O O O O O Hf O O O O O O Hf Hf Hf O Hf O O O O O O O Ta Dy O Ta Ta Ta O O O O O O O O O O Dy O O O Ta Ta O", "tags": "11100010111010010101100000010100011110001100100101010010101101101001010122221122211221111112112221212121112211112111221221111222221221212221112211111111111111111111111111", "positions_angstrom": [[9.84, 5.59, 11.366], [9.068, 5.366, 9.952], [4.641, 2.006, 11.575], [1.648, 9.165, 5.71], [3.771, 7.743, 5.332], [7.476, 1.032, 5.973], [9.445, 2.815, 12.906], [8.667, 5.42, 8.387], [8.25, 7.547, 13.397], [0.024, 1.739, 12.305], [5.841, 6.378, 16.462], [5.131, 8.196, 6.12], [0.565, 9.602, 12.485], [7.151, 5.95, 8.267], [3.136, 3.356, 7.276], [5.421, 7.064, 11.142], [9.757, 3.975, 6.364], [0.905, 7.11, 19.065], [4.71, 3.02, 7.248], [5.881, 4.241, 10.694], [2.023, 4.442, 9.382], [0.182, 9.459, 6.326], [2.316, 7.725, 6.029], [6.136, 0.165, 7.996], [9.752, 8.157, 5.989], [8.655, 4.036, 7.553], [6.038, 0.501, 6.436], [4.121, 1.15, 15.06], [9.465, 2.635, 5.559], [2.357, 5.665, 10.443], [4.958, 1.707, 6.31], [1.26, 6.576, 5.61], [10.224, 6.617, 6.174], [3.984, 0.475, 11.36], [3.993, 6.43, 14.318], [5.586, 2.687, 10.342], [8.071, 8.807, 16.593], [5.891, 5.716, 7.278], [1.317, 1.88, 8.577], [0.708, 3.971, 7.081], [6.006, 0.126, 9.556], [5.166, 5.475, 11.53], [0.189, 0.71, 8.736], [9.818, 6.382, 7.746], [4.75, 9.698, 12.136], [0.458, 9.828, 7.902], [9.933, 0.17, 5.611], [6.687, 1.468, 10.221], [9.016, 1.282, 6.327], [3.555, 5.172, 11.465], [6.062, 6.858, 6.104], [0.083, 0.27, 10.249], [9.345, 1.273, 7.948], [4.539, 5.926, 8.169], [2.408, 0.638, 11.601], [2.402, 7.455, 7.639], [9.06, 6.721, 12.25], [9.585, 5.311, 5.436], [0.785, 0.479, 11.685], [3.055, 7.061, 9.891], [4.741, 8.423, 7.69], [4.375, 0.158, 9.817], [0.23, 9.29, 14.026], [5.104, 2.772, 8.792], [5.895, 8.576, 11.597], [5.697, 9.625, 5.613], [1.774, 3.389, 8.146], [0.921, 5.996, 11.146], [5.662, 4.224, 6.678], [0.278, 0.237, 14.79], [3.788, 7.325, 8.446], [6.554, 9.282, 10.277], [4.3, 4.365, 24.228], [7.8, 9.617, 24.246], [6.049, 1.7, 23.131], [7.8, 0.585, 22.853], [3.066, 0.368, 17.343], [9.581, 3.276, 16.989], [6.051, 8.323, 24.615], [4.301, 3.112, 22.643], [7.803, 8.367, 22.66], [8.183, 1.626, 15.621], [6.337, 10.422, 15.24], [6.047, 5.512, 24.66], [6.046, 0.266, 24.667], [5.918, 2.131, 20.949], [2.826, 9.526, 20.339], [2.657, 5.772, 19.077], [9.602, 0.916, 19.238], [0.673, 3.403, 20.516], [4.054, 7.158, 18.876], [4.3, 0.584, 22.846], [0.616, 4.732, 16.475], [1.006, 8.383, 20.573], [4.299, 9.619, 24.243], [0.799, 0.586, 22.846], [0.799, 4.366, 24.233], [9.674, 6.018, 19.134], [4.302, 8.364, 22.659], [2.365, 0.623, 19.246], [7.798, 4.365, 24.231], [3.932, 4.142, 18.669], [2.549, 0.269, 24.664], [7.752, 1.681, 18.373], [5.794, 9.564, 20.405], [2.468, 4.441, 20.694], [2.551, 6.955, 23.14], [9.546, 3.073, 24.606], [9.693, 4.686, 20.534], [8.039, 7.314, 18.814], [4.088, 3.116, 20.479], [7.762, 6.828, 16.781], [9.552, 8.325, 24.616], [7.626, 8.312, 20.518], [0.847, 4.655, 18.546], [1.478, 2.756, 16.246], [7.8, 5.84, 22.848], [9.549, 1.703, 23.135], [10.055, 3.02, 14.431], [9.551, 6.956, 23.141], [2.551, 5.514, 24.661], [2.571, 7.069, 21.026], [6.075, 7.086, 21.02], [5.876, 10.239, 17.685], [2.539, 1.862, 20.955], [2.551, 3.073, 24.598], [0.795, 3.113, 22.649], [9.551, 0.268, 24.668], [2.55, 1.702, 23.129], [7.799, 3.113, 22.646], [7.2, 4.164, 15.365], [9.549, 5.513, 24.661], [0.801, 5.838, 22.847], [0.888, 2.003, 18.942], [0.8, 8.364, 22.659], [6.202, 0.793, 19.53], [0.8, 9.62, 24.242], [6.05, 6.956, 23.139], [6.048, 3.071, 24.6], [4.354, 8.129, 20.519], [5.936, 2.392, 16.828], [9.562, 7.487, 20.892], [4.301, 5.838, 22.842], [2.55, 8.326, 24.613], [5.931, 5.288, 12.938], [0.514, 9.997, 19.499], [7.014, 8.382, 12.736], [5.649, 5.454, 14.822], [3.771, 2.81, 16.821], [9.689, 6.1, 16.93], [10.36, 1.766, 15.828], [2.508, 6.948, 15.284], [7.617, 3.349, 17.04], [7.687, 4.888, 18.044], [9.744, 4.201, 12.15], [4.277, 1.566, 19.113], [4.644, 3.911, 15.093], [1.233, 5.652, 14.775], [2.404, 5.934, 16.934], [8.113, 10.14, 19.785], [9.743, 1.886, 20.961], [7.907, 2.383, 12.96], [9.648, 0.462, 17.175], [6.276, 2.128, 14.373], [3.717, 8.591, 15.806], [9.269, 8.616, 14.075], [7.62, 6.685, 14.635], [4.461, 10.213, 16.179], [7.586, 0.068, 16.701], [1.343, 8.334, 14.682]]}, "structure_after_r2SCAN": {"cell_angstrom": [10.5, 10.5, 30.0], "elements": "Si O O O O O Si Si Si O O Si O O O O Si O Si O O Si Si O O O Si O O Si O O Si Si O Si O Si O O Si Si Si O O O O O Si O O O O O O O O O Si O O O Si O Si O Si O O O Si O Hf Hf Hf O O O O O O O O O O O O Hf Hf Hf O O Hf Hf Hf O Hf Hf O Hf Hf O O O O O Hf O O O Hf Hf O Hf O O O Hf O Hf O O O O O O O O Hf O O O O O O Hf Hf Hf O Hf O O O O O O O Ta Dy O Ta Ta Ta O O O O O O O O O O Dy O O O Ta Ta O", "tags": "11100010111010010101100000010100011110001100100101010010101101101001010122221122211221111112112221212121112211112111221221111222221221212221112211111111111111111111111111", "positions_angstrom": [[9.833, 5.534, 11.385], [9.07, 5.357, 9.957], [4.581, 1.957, 11.538], [1.648, 9.165, 5.71], [3.771, 7.743, 5.332], [7.476, 1.032, 5.973], [9.453, 2.745, 12.928], [8.667, 5.42, 8.387], [8.274, 7.499, 13.453], [0.03, 1.678, 12.316], [5.91, 6.37, 16.56], [5.131, 8.196, 6.12], [0.526, 9.559, 12.517], [7.151, 5.95, 8.267], [3.136, 3.356, 7.276], [5.445, 7.016, 11.194], [9.757, 3.975, 6.364], [1.012, 7.159, 19.219], [4.71, 3.02, 7.248], [5.867, 4.191, 10.755], [2.029, 4.432, 9.388], [0.182, 9.459, 6.326], [2.316, 7.725, 6.029], [6.136, 0.165, 7.996], [9.752, 8.157, 5.989], [8.655, 4.036, 7.553], [6.038, 0.501, 6.436], [4.191, 1.134, 15.171], [9.465, 2.635, 5.559], [2.357, 5.65, 10.457], [4.958, 1.707, 6.31], [1.26, 6.576, 5.61], [10.224, 6.617, 6.174], [3.978, 0.407, 11.354], [4.045, 6.44, 14.483], [5.556, 2.65, 10.348], [8.153, 8.802, 16.752], [5.891, 5.716, 7.278], [1.317, 1.88, 8.577], [0.708, 3.971, 7.081], [5.999, 0.079, 9.557], [5.162, 5.433, 11.586], [0.189, 0.71, 8.736], [9.818, 6.382, 7.746], [4.774, 9.649, 12.135], [0.458, 9.828, 7.902], [9.933, 0.17, 5.611], [6.655, 1.428, 10.236], [9.016, 1.282, 6.327], [3.547, 5.164, 11.489], [6.062, 6.858, 6.104], [0.09, 0.246, 10.245], [9.345, 1.273, 7.948], [4.539, 5.926, 8.169], [2.404, 0.531, 11.614], [2.402, 7.455, 7.639], [9.064, 6.637, 12.318], [9.585, 5.311, 5.436], [0.779, 0.416, 11.692], [3.057, 7.048, 9.896], [4.741, 8.423, 7.69], [4.367, 0.081, 9.812], [0.246, 9.264, 14.075], [5.104, 2.772, 8.792], [5.932, 8.532, 11.614], [5.697, 9.625, 5.613], [1.774, 3.389, 8.146], [0.916, 5.946, 11.171], [5.662, 4.224, 6.678], [0.28, 0.2, 14.863], [3.788, 7.325, 8.446], [6.562, 9.232, 10.272], [4.402, 4.406, 24.382], [7.902, 9.658, 24.4], [6.152, 1.741, 23.286], [7.902, 0.626, 23.008], [3.177, 0.436, 17.488], [9.633, 3.302, 17.032], [6.154, 8.364, 24.77], [4.403, 3.153, 22.797], [7.906, 8.408, 22.815], [8.24, 1.606, 15.735], [6.405, 10.402, 15.388], [6.15, 5.553, 24.815], [6.149, 0.307, 24.822], [6.018, 2.14, 21.102], [2.937, 9.542, 20.436], [2.76, 5.802, 19.228], [9.703, 0.95, 19.369], [0.769, 3.443, 20.666], [4.196, 7.136, 19.055], [4.402, 0.625, 23.0], [0.694, 4.75, 16.656], [1.119, 8.428, 20.727], [4.402, 9.66, 24.397], [0.902, 0.627, 23.001], [0.902, 4.407, 24.388], [9.792, 6.084, 19.308], [4.404, 8.405, 22.814], [2.46, 0.665, 19.395], [7.9, 4.405, 24.386], [3.968, 4.135, 18.781], [2.652, 0.31, 24.818], [7.827, 1.692, 18.491], [5.901, 9.584, 20.545], [2.578, 4.475, 20.851], [2.654, 6.996, 23.295], [9.648, 3.114, 24.761], [9.81, 4.753, 20.712], [8.102, 7.3, 18.964], [4.191, 3.138, 20.622], [7.817, 6.825, 16.92], [9.655, 8.366, 24.771], [7.726, 8.339, 20.664], [0.92, 4.68, 18.717], [1.519, 2.78, 16.329], [7.903, 5.881, 23.002], [9.651, 1.744, 23.29], [10.089, 2.933, 14.442], [9.654, 6.997, 23.296], [2.654, 5.554, 24.815], [2.671, 7.105, 21.18], [6.185, 7.128, 21.186], [5.953, 10.257, 17.827], [2.64, 1.891, 21.102], [2.653, 3.114, 24.753], [0.897, 3.154, 22.804], [9.653, 0.309, 24.822], [2.652, 1.743, 23.284], [7.902, 3.154, 22.8], [7.246, 4.129, 15.44], [9.652, 5.554, 24.816], [0.904, 5.878, 23.001], [0.988, 2.048, 19.076], [0.902, 8.404, 22.814], [6.289, 0.812, 19.676], [0.902, 9.661, 24.396], [6.153, 6.996, 23.294], [6.151, 3.112, 24.755], [4.461, 8.151, 20.68], [5.993, 2.359, 16.921], [9.665, 7.536, 21.033], [4.403, 5.879, 22.997], [2.652, 8.366, 24.768], [5.885, 5.243, 13.019], [0.61, 10.05, 19.68], [7.057, 8.345, 12.757], [5.705, 5.44, 14.922], [3.827, 2.788, 16.937], [9.728, 6.087, 17.106], [10.414, 1.765, 15.887], [2.545, 6.974, 15.406], [7.666, 3.338, 17.131], [7.652, 4.855, 18.137], [9.726, 4.12, 12.133], [4.383, 1.592, 19.27], [4.698, 3.9, 15.227], [1.285, 5.636, 14.946], [2.437, 6.032, 17.098], [8.218, 10.163, 19.91], [9.843, 1.928, 21.092], [7.917, 2.31, 13.024], [9.728, 0.499, 17.302], [6.332, 2.096, 14.497], [3.739, 8.611, 15.974], [9.3, 8.556, 14.144], [7.648, 6.666, 14.718], [4.541, 10.218, 16.309], [7.665, 0.067, 16.844], [1.396, 8.333, 14.71]]}, "notes_on_the_results": {"known_limit": "Where our DFT code holds a lanthanide's 4f shell in the core, it uses pslibrary's PAW files with an added f projector. That projector was set by agreement with VASP, so a repeat in VASP isn't wholly independent. "}, "run_times": ["melt and quench of 2 cells with the learned potential PET-MAD, 64 runs (170 atoms): 2,599 to 6,915 s each on 4 vCPUs (AMD EPYC, Intel Xeon).", "r²SCAN relaxation in our DFT code, 128 runs (170 atoms): 125 to 1,267 s each on 16 vCPUs (AMD EPYC, Intel Xeon).", "HSE06 single point in our DFT code, 4 runs (170 atoms): 543 to 1,200 s each on 16 vCPUs (AMD EPYC, Intel Xeon)."]}